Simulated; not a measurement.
{"formula": "Nb2GaC", "space_group": "R3m", "property": "orbital make-up of the electronic states", "method": {"name": "r²SCAN, with Löwdin's projections of the states", "program": "our DFT code", "known_error": "In our tests on 61 crystals, our DFT code and VASP agreed within 0.05 eV on a centre and 1 point on a share nine times in ten, but another choice of orbitals often changes a share by 10 to 60% of itself, and typically moves a centre by 0.1 eV, or by 0.3 for an early metal's d and 0.7 for a metal's p."}, "notes": ["Our DFT code projects the states on free atoms' orbitals, made orthogonal by Löwdin's method, and our own script averages over energy, so counts and shares are approximate.", "A shell's centre is the mean energy of the middle 80% of its filled states, over all its element's atoms, and its marks are the means around their 10% and 90% points. Its count includes its share of the bonds, so a formally empty shell has one too.", "Energies are from the Fermi level, and states are counted down to −17 eV. A shell may have gaps between its marks, so its centre is a mean and needn't be a level. Weight in a distant band can pull a mark far out, and the centre too.", "Densities of states are of both spins, and are converged to about 5%, except beside narrow peaks and in dips. Those at the Fermi level are averaged over about 0.1 eV, so beside a steep edge they take in its tail.", "The rest of the states lies in shells that aren't named, such as most elements' outer s, or in no orbital, as between the atoms. Most metals' empty p shells aren't projected on, so their neighbours' counts and shares take in part of that weight."], "structure": {"cell": {"a": 3.115, "c": 20.582}, "sites": [["Nb", "3a", 0, 0, 0], ["Nb", "3a", 0, 0, 0.2129], ["Ga", "3a", 0, 0, 0.4389], ["C", "3a", 0, 0, 0.6066]], "relaxed_in": "r²SCAN", "starting_structure": "a calculated one from the Alexandria database"}, "values": {"filled_shells": {"Nb 4d": {"electrons_per_atom": 4.1, "centre_eV": -3.22, "lower_mark_eV": null, "upper_mark_eV": -0.7}, "Ga 4s": {"electrons_per_atom": 1.1, "centre_eV": -6.43, "lower_mark_eV": -8.8, "upper_mark_eV": -3.3}, "Ga 4p": {"electrons_per_atom": 2.1, "centre_eV": -2.98, "lower_mark_eV": -7.3, "upper_mark_eV": -1.2}, "C 2p": {"electrons_per_atom": 3.1, "centre_eV": -4.74, "lower_mark_eV": -6.0, "upper_mark_eV": -3.3}}, "states_at_the_fermi_level_per_eV_per_atom": 0.41, "mean_states_per_eV_per_atom_in_ranges_from_the_fermi_level": {"−1.5 to 0 eV": 0.39, "−0.3 to 0 eV": 0.37, "0 to 0.3 eV": 0.35, "0 to 1.5 eV": 0.48}, "shares_at_the_fermi_level_percent": {"Nb 4d": 87, "Ga 4p": 7, "C 2p": 4, "the rest": 2}, "states_at_the_fermi_level_per_eV_per_atom_of_its_element": {"Nb 4d": 0.72, "Ga 4s": 0.006, "Ga 4p": 0.11, "C 2p": 0.06}}, "ground_state": {"method": "r²SCAN", "program": "our DFT code", "energy_above_hull_meV_per_atom": 0, "magnetic_order": "none"}, "notes_on_the_results": {"notes": ["Part of Nb 4d lies far down, among the s bands, which pull its lower mark down to −7.8 eV, so that isn't given as a value.", "Within 1.5 eV of the Fermi level the density of states, per eV and atom and averaged over about 0.1 eV, is highest (0.78) at the lower end of that range. Within 1.5 eV of the Fermi level it is lowest (0.28) at −0.40 eV."]}, "run_times": {"this_property": ["Our DFT code, r²SCAN single point with density of states (4 atoms, 13×13×13 k-mesh, 24×24×24 k-mesh for the density of states): 20 s on 16 vCPUs (AMD EPYC)."]}}